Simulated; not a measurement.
{"formula": "BaGeSe3", "space_group": "Cmce", "property": "band gap", "method": {"name": "HSE06, without phonons or spin–orbit coupling, but for the values that name the coupling", "program": "dft", "known_error": "In our tests on 150 semiconductors to which it gave 1 to 4 eV, HSE06 missed the measured gap by 0.3 eV on average, and was up to about 1 eV too narrow in ionic ones."}, "notes": ["HSE06's band edges were sought on its k-mesh, at points where the ground state's bands lie at or near their edges, and where its own levels pointed to a narrower gap. So a place that symmetry doesn't fix is usually taken from those bands, and is only rough.", "Coordinates of k are in the reciprocal axes of the conventional cell."], "structure": {"cell": {"a": 14.535, "b": 12.533, "c": 6.343}, "sites": [["Ba", "8e", 0.25, 0.118, 0.25], ["Ge", "8f", 0, 0.0879, 0.6705], ["Se", "8f", 0, 0.1037, 0.2918], ["Se", "16g", 0.1475, 0.1366, 0.7753]], "relaxed_in": "r²SCAN+rVV10", "starting_structure": "a calculated one from the Alexandria database"}, "values": {"band_gap_eV": 1.67, "gap_type": "indirect", "valence_top_at": "near k = (0, 0.86, 0)", "conduction_bottom_at": "Γ", "least_direct_gap_eV": 1.87, "least_direct_gap_at": "Γ", "band_gap_with_spin_orbit_eV": 1.66}, "ground_state": {"method": "r²SCAN+rVV10", "program": "dft", "energy_above_hull_meV_per_atom": 45, "band_gap_eV": 1.2, "magnetic_order": "none"}, "notes_on_the_results": {"notes": ["The gap with spin–orbit coupling is HSE06's, less the 0.01 eV that the coupling takes from the gap in r²SCAN on this structure.", "The remaining notes are on the crystal's structure and ground state.", "The crystal lies 45 meV per atom above another structure of this formula, one built by analogy with a form of BaGeS₃, in space group P2_1/c."]}, "run_times": {"this_property": ["HSE06 single point with band energies (20 atoms, 45 k-points, bands at 6 k-points): 42 s on 32 vCPUs (Intel Xeon).", "r²SCAN single point, 2 runs (20 atoms): 31 s (16 k-points) and 2.4 min (72 k-points) on 4 vCPUs.", "r²SCAN single point with band energies, 3 runs (20 atoms, 16 k-points): from 29 s (bands at 7 k-points) to 65 s (bands at 49 k-points) on 4 vCPUs (Intel Xeon), summing to 2.4 min.", "r²SCAN+SOC single point with band energies (20 atoms, 16 k-points, with a search for the band edges over many further k-points): 42 s on 16 vCPUs (Intel Xeon).", "Together these used 55 vCPU-minutes.", "Of these, the runs added for a study of the band edges with spin–orbit coupling (methods run: r²SCAN, r²SCAN+SOC) used 32 vCPU-minutes.", "A calculation may also rest on runs that weren't added for it."]}}